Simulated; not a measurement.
{"formula": "KTlO2", "space_group": "R-3m", "property": "point defect", "of": {"defect": "C on O's site"}, "method": {"name": "HSE06 supercell at one k-point, with the atoms held where r²SCAN left them after a search in PBEsol, and corrected for its size", "program": "VASP 6.6.1, with our DFT code for the band gap and the permittivities, and pydefect 0.10.1 for the correction"}, "notes": ["Charges from +4 to −2 were calculated, in a supercell of 64 atoms whose images lie 10.0 Å apart. There, at one mean-value k-point, away from Γ, VASP relaxed 27 defect structures with PBEsol, and then, with r²SCAN, the best at each charge that the defect held. A relaxation stops, often at its first step in the second functional, once it is predicted to gain under 4 meV more in the first or 8 meV in the second, and that gain is counted. One that runs out of steps may have up to 50 meV left. The size correction (after Kumagai and Oba) uses a static permittivity of 7.9 to 15.1 by axis.", "The remaining notes are on the crystal's structure and ground state.", "The gap in r²SCAN is typically 20 to 30% too narrow, by our tests."], "caution": "Some of these results are doubtful; see the notes after them.", "structure": {"cell": {"a": 3.449, "c": 18.302}, "sites": [["K", "3a", 0, 0, 0], ["Tl", "3b", 0, 0, 0.5], ["O", "6c", 0, 0, 0.232]], "relaxed_in": "r²SCAN", "starting_structure": "a calculated one from the Materials Project"}, "values": {"host_band_gap_eV": 2.08, "stable_charges": null, "transition_levels": [{"charges": "+4/+3", "above_valence_band_eV": null, "below_conduction_band_eV": null}, {"charges": "+3/+2", "above_valence_band_eV": null, "below_conduction_band_eV": null}, {"charges": "+2/+1", "above_valence_band_eV": null, "below_conduction_band_eV": null}, {"charges": "+1/0", "above_valence_band_eV": null, "below_conduction_band_eV": null}]}, "ground_state": {"method": "r²SCAN", "program": "our DFT code", "energy_above_hull_meV_per_atom": 0, "magnetic_order": "none"}, "notes_on_the_results": {"notes": ["VASP then ran HSE06 on three of the defect's structures and on the perfect cell, with the atoms held. Those are the states that were stable in r²SCAN or might become so, and the hybrid hasn't tested any other charge. The valence-band top is the perfect cell's highest level, moved by r²SCAN's step from its k-point to the true top, and the gap of 2.1 eV is HSE06's by our DFT code. These values leave out spin–orbit coupling, which narrows the ground state's gap by 0.05 eV.", "A carrier that is widely spread in r²SCAN isn't shown to be localised in the hybrid. In so small a cell its exchange with itself and the size correction then make its level too deep, so that isn't settled.", "As the Fermi level rises through the gap, the defect's charge seems to go from +4 to +3, then +2, then +1, then 0. (+4/+3) isn't settled, and came out 1.39 eV above the valence-band top and 0.68 eV below the conduction-band bottom. (+3/+2) isn't settled: at a charge of +2, a further electron may well be held like the one before it, but this method can't show by how much. (+2/+1) isn't settled: at a charge of +2, a further electron may well be held like the one before it, but this method can't show by how much. (+1/0) isn't settled: at a charge of +1, a further electron may well be held like the one before it, but this method can't show by how much. It isn't known whether the defect can turn negative.", "Counting from the valence-band top, the study from r²SCAN's energies, in the same gap, has (+4/+3) not settled; (+3/+2) not settled; (+2/+1) not settled; (+1/0) not settled. Not all of that study's levels are settled.", "At a charge of +3, with one unpaired electron and 56% of the atoms' spin on one Tl and two O, it has 3 O at 1.30 Å, where O had 3 Tl at 2.32 Å and 3 K at 2.72 Å (of which 3 K are now 5.07 Å away and 3 Tl are now 2.78 to 2.86 Å away), and lies 2.6 Å off the site, and 3 O atoms have moved 0.7 Å off their sites. At a charge of +4, it has 3 O at 1.30 Å, where O had 3 Tl at 2.32 Å and 3 K at 2.72 Å (of which 3 K are now 4.99 Å away and 3 Tl are now 2.76 to 2.79 Å away), and lies 2.5 Å off the site, and 3 O atoms have moved 0.7 to 0.8 Å off their sites.", "At a charge of +3, HSE06 leaves a force of 1.1 eV/Å, net of any in the perfect cell, on an atom, so that state might gain up to some tenths of an eV by relaxing. At a charge of +3 the structure wasn't relaxed in the hybrid, and may spread the electron too far in so polar a crystal, so its level may be deeper.", "No charge more positive than +4 was calculated, though it may reach one, so a level may be missing. At a charge of +3 and +4 it has moved so far that it is really an interstitial beside a vacancy. Only the nearest neighbours are listed, so longer bonds may be left out."], "on_the_method": {"known_error": "Only two deep acceptors' levels were checked, which were 0.06 and 0.13 eV deeper than measured."}}, "run_times": {"this_property": ["Our DFT code, r²SCAN single point (4 atoms, 196 k-points): 5 s on 4 vCPUs (AMD EPYC).", "Our DFT code, HSE06 single point (4 atoms, 256 k-points): 10 s on 16 vCPUs (AMD EPYC).", "Our DFT code, r²SCAN single point with band energies (4 atoms, 432 k-points, bands at 4 k-points): 5 s on 4 vCPUs (AMD EPYC).", "Our DFT code, r²SCAN DFPT Γ-point phonons, permittivity and Born charges with their ground state (4 atoms, 432 k-points, further k-points of its own for the field's response): 13 s on 16 vCPUs (AMD EPYC).", "pydefect, finite-size charge corrections, 33 runs: 2 to 3 s each on 4 vCPUs, summing to 67 s.", "Its runs, timed or not, include those on the perfect crystal, and the semilocal search for the defect's structures."]}}